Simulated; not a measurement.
{"formula": "Mn3Sn", "space_group": "P6_3/mmc", "property": "the elastic constants, and the bulk, shear and Young's moduli, in a hybrid", "method": {"name": "small strains in a hybrid, starting from the crystal as relaxed in PBE0", "program": "dft", "run_in": "PBE0", "in_general": "The crystal is strained slightly along each independent direction, in the hybrid that relaxed it and its own magnetic order. Each cell's atoms are relaxed on a coarse k-mesh, and r²SCAN's change of stress on a fine one corrects for that, except in a magnetic or correlated insulator, or where a strain nearly closes r²SCAN's gap. The moduli are Hill's means at 0 K. The DFT code relaxes the crystal and each strained cell's atoms, and gives the stresses. Our own scripts combine them and fit the constants.", "caveats": ["Real crystals have a little extra Mn on the Sn sites. This is the ideal Mn₃Sn."]}, "caution": "Some of these results are doubtful; see the notes after them.", "structure": {"cell": {"a": 5.971, "c": 4.773}, "sites": [["Mn", "6h", 0.8367, 0.6734, 0.25], ["Sn", "2c", "1/3", "2/3", 0.25]], "relaxed_in": "PBE0", "starting_structure": "a measured one from the Crystallography Open Database"}, "values": {"bulk_modulus_in_GPa": null, "shear_modulus_in_GPa": null, "Young's_modulus_in_GPa": null}, "notes_on_the_results": {"notes": ["There are no reliable elastic constants in PBE0. A strained cell lies 2.1 meV per atom higher than it would if its stress were linear in the strain, so the stresses give no reliable elastic constants. That can happen where a strain lets an open shell's orbitals or spins settle into another state, or where the crystal is near an instability.", "A linear fit to the stresses all the same gives, in GPa, C₁₁ = 98.5, C₁₂ = 16.8, C₁₃ = 63.3, C₃₃ = 92.1, C₄₄ = 40.8 (atoms relaxed under strains of about 2%, x along a and y in the plane of a and b, averaged over magnetic domains). Hill's mean of those gives a bulk modulus of 60.1 GPa and a shear modulus of 27.3 GPa. These numbers may be far off, and don't count as results."]}, "run_times": {"this_calculation": ["r²SCAN relaxation in a fixed cell for the elastic constants, 7 runs (16 atoms, 720 k-points, spin-polarised): from 8.2 min (4 steps) to 20 min (5 steps) on 16 vCPUs, summing to 96 min.", "PBE0 relaxation in a fixed cell for the elastic constants, 7 runs (16 atoms, 18 k-points, spin-polarised): from 7.9 min (4 steps) to 60 min (11 steps) on 16 vCPUs, summing to 2.5 h.", "r²SCAN single point for the elastic constants, 13 runs (16 atoms, spin-polarised): from 39 s (18 k-points) to 74 s (30 k-points) on 4 vCPUs (Intel Xeon), summing to 12 min.", "r²SCAN single point for the elastic constants, 7 runs (16 atoms, 720 k-points, spin-polarised): 2.4 to 5.1 min each on 16 vCPUs, summing to 26 min.", "PBE0 single point for the elastic constants, 6 runs (16 atoms, 30 k-points, spin-polarised): 6.3 to 11 min each on 16 vCPUs, summing to 50 min.", "Together these used 87 vCPU-hours."]}}